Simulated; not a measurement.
{"material": "amorphous Si₀.₆Sr₀.₄O₀.₉₇N₀.₄₂ on 4H-SiC", "family": "amorphous insulators on GaN and silicon carbide", "design": {"channel": "4H-SiC", "host": "Si", "guest": "Sr", "share": 0.4, "nitrogen": 0.3}, "what": "band alignment of amorphous Si₀.₆Sr₀.₄O₀.₉₇N₀.₄₂ on 4H-SiC(0001)", "method": "The line-up is the mean of 10 stacks in r²SCAN, and the insulator's edges are the median of 6 vibrating cells in dielectric-dependent PBE0. All were quenched with the learned potential PET-MAD. The channel's edges are HSE06's, with spin–orbit coupling. The code is our DFT code, but for the channel's lattice and spin–orbit shift and the permittivity, which are VASP's. The interfaces are abrupt, with no interlayer. A stack has a gap if r²SCAN gives it over 0.3 eV at its one k-point. The others are averaged in, and the barriers are unsound if they are the majority. The optical permittivity is from r²SCAN in VASP.", "check_against_measurements": {"summary": "Barriers for holes were compared with 18 photoemission values from three groups, mostly of simple oxides on GaN. A change of insulator within one group's values was 0.63 eV off, against 1.03 eV for predicting no change, but among the metal oxides alone it was hardly better than predicting no change. Barriers for electrons failed the same check (1.6 eV off, no better than no change), and oxynitrides, the interface's own dipole and the other properties are unchecked.", "properties": {"barrier for holes": {"bar": "missed, with an error in a change of 0.63 eV, where 0.5 was allowed and predicting no change gives 1.03", "least_change_taken_as_resolved": "0.65 eV"}}, "failed": {"barrier for electrons": "an error in a change of 1.63 eV, against a bar of 0.50 and 1.60 for predicting no change"}}, "known_limit": "Against 12 measured cases on GaN and SiC, ten of this method's conduction edges were within about 0.8 eV, as often high as low. MgO's was about 3 eV too low, and that of an oxide of Al and Ti 1.5 eV too high. So a change in the barrier for electrons between insulators was no better than predicting none.", "caveats": ["By our own rule, a cell is partly crystallised if its cations' strongest Bragg peak is over half a perfect crystal's. Glassy ones have 0.15 to 0.4 of it, and some lie between.", "The hybrid's gaps of these glasses can miss those of real films by about 2 eV either way. Silica's is 9.9 eV against a measured 8.9 (Afanas'ev and Stesmans, 2000), and MgO's barriers on GaN are 2.3 eV for holes and 0.1 for electrons, against a measured 1.2 and 2.8 (Supardan and colleagues, 2019)."], "against_photoemission": "This very pair wasn't compared. In the check's SiO₂ on 4H-SiC, the insulator's conduction edge over the channel's valence edge is 0.13 eV above one group's measured value, and the barrier for holes is 0.88 eV above one group's measured value. Nitrogen moves the valence edge, and this design may miss by another amount.", "percent_of_stacks_with_a_gap": 90.0, "channel_gap_ev": 3.137, "values": {"electron_barrier_ev": 1.393, "hole_barrier_ev": 1.296, "insulator_gap_ev": 5.826, "density_g_cm3": 3.364, "optical_permittivity": 2.892}, "standard_errors_of_sampling": {"electron_barrier_ev": 0.221, "hole_barrier_ev": 0.236, "insulator_gap_ev": 0.176, "density_g_cm3": 0.047, "optical_permittivity": 0.04}, "partly_crystallised_but_counted_with_the_rest": {"stacks": "0 of 10", "cells_of_the_glass": "0 of 6"}, "definitions": "The barrier for holes is the channel's valence edge less the insulator's, and that for electrons is the insulator's conduction edge less the channel's. By our own rule, the glass's valence edge passes over one filled level for every 20 anions, which in oxides usually puts it 0.2 to 0.7 eV under the highest, and with nitrogen can put it further. Its conduction edge passes over up to as many empty levels that are spread over fewer than ten atoms.", "run_times": ["r²SCAN and HSE06 on the channel's crystal in our DFT code (8 atoms): 8 s on 16 vCPUs (Intel Xeon).", "melt, quench and vibrations of the glass with PET-MAD, 6 runs (115 atoms): 3,086 to 3,284 s each on 4 vCPUs (AMD EPYC).", "r²SCAN relaxation of the glass in our DFT code, 6 runs (115 atoms): 226 to 850 s each on 16 vCPUs (AMD EPYC, Intel Xeon).", "levels of the glass in our DFT code, once with HSE06 and twice with dielectric-dependent PBE0, 6 runs (115 atoms): 249 to 459 s each on 16 vCPUs (AMD EPYC, Intel Xeon).", "melt and quench of the insulator on the channel with PET-MAD, 10 runs (286 atoms): 946 to 1,832 s each on 16 vCPUs (AMD EPYC, Intel Xeon).", "r²SCAN relaxation of the stack in our DFT code, 10 runs (382 atoms): 162 to 600 s each on 16 vCPUs (AMD EPYC, Intel Xeon)."]}